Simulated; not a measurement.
{"formula": "Ba2S3", "space_group": "I4_1md", "property": "lattice thermal conductivity", "of": {"temperature_K": 300}, "method": {"name": "the phonons' Boltzmann equation with three-phonon, four-phonon and isotope scattering, and wave-like tunnelling between branches, on forces from r²SCAN+rVV10", "program": "The DFT code, phono3py 4.13 and FourPhonon 1.3, with our own scripts for the force constants", "known_error": "In our test of r²SCAN near 300 K on 7 crystals with such strongly damped phonons, it was typically a factor of 1.4 from the measured value, and mostly too low."}, "notes": ["The conductivity is a mean over directions, for the perfect lattice as it is at 0 K, whether or not that survives to this temperature.", "The force constants were fitted to the forces in 128 randomly displaced supercells, with Born charges found by perturbation theory with r²SCAN.", "The strongest bonds set the cubic forces' share, which says little of a loosely held atom.", "The carriers' medians are weighted by the heat that each mode carries, and that of the free path needn't be the product of the other two. These medians follow whichever modes still carry the heat, so more scattering can raise them.", "Branches are counted from the lowest at each wavevector.", "The phonons' mesh has 1,210 wavevectors, and a listed mode's share of the heat is that of all its equivalent wavevectors together. The modes nearest Γ also stand for the longer waves that the mesh misses, so their shares, and those of the lowest frequencies, depend on the mesh. The four-phonon rates are sampled at random, so the lifetime and share of a mode that is scattered mostly that way can be far off.", "Tunnelling between branches is in the conductivity, and is left out of the shares of the heat and of the medians.", "The grains' walls are taken to scatter every phonon. The values by axis within one grain have the bulk crystal's tunnelling.", "An element's sites are numbered in the order in which the structure lists them.", "Wavevectors q are in the reciprocal axes of the conventional cell.", "The remaining notes are on the crystal's structure and ground state.", "The gap in r²SCAN+rVV10 is typically 20 to 30% too narrow, by our tests."], "caution": "Some of these results are doubtful; see the notes after them.", "structure": {"cell": {"a": 5.949, "c": 16.089}, "sites": [["Ba", "4a", 0, 0, 0], ["Ba", "4a", 0, 0, 0.4003], ["S", "4a", 0, 0, 0.1978], ["S", "8b", 0, 0.3227, 0.8376]], "relaxed_in": "r²SCAN+rVV10", "starting_structure": "a calculated one from the Materials Project"}, "values": {"conductivity_W_per_m_K": 0.85, "conductivity_by_axis_W_per_m_K": {"a": 0.98, "b": 0.98, "c": 0.59}, "isotopically_pure_conductivity_W_per_m_K": 0.85, "conductivity_in_100_nm_grains_W_per_m_K": 0.7, "conductivity_by_axis_within_one_100_nm_grain_W_per_m_K": {"a": 0.82, "b": 0.82, "c": 0.45}, "frequency_below_which_heat_is_carried_in_100_nm_grains_cm-1": {"50%": 50, "90%": 140}, "percent_of_heat_by_the_lowest_three_branches_in_100_nm_grains": 48, "lattice_thermal_diffusivity_mm2_per_s": 0.62, "isochoric_heat_capacity_MJ_per_m3_K": 1.37, "heat_carriers": {"median_free_path_nm": 6.5, "median_speed_km_per_s": 1.6, "median_lifetime_ps": 3.2, "percent_of_heat_capacity_that_carries_half_the_heat": 1.2}, "frequency_below_which_heat_is_carried_cm-1": {"50%": 38, "90%": 116}, "percent_of_heat_by_frequency_cm-1": {"0 to 20": 28, "20 to 40": 23, "40 to 60": 19, "60 to 80": 9, "80 to 100": 7, "100 to 120": 5, "120 to 140": 1, "140 to 160": 1, "160 to 180": 2, "180 to 200": 1, "over 200": 5}, "percent_of_heat_by_branch": {"1": 20, "2": 22, "3": 17, "4": 8, "5": 10, "6": 1, "7 to 30": 23}, "modes_that_carry_the_most_heat": [{"branch": 2, "at": "q = (1/11, 0, 0)", "equivalent_wavevectors": 4, "frequency_cm-1": 10, "speed_km_per_s": 1.9, "lifetime_ps": 110, "percent_of_heat": 5.7}, {"branch": 1, "at": "q = (1/11, 0, 0)", "equivalent_wavevectors": 4, "frequency_cm-1": 9, "speed_km_per_s": 1.8, "lifetime_ps": 82, "percent_of_heat": 3.7}, {"branch": 1, "at": "q = (1/11, 0, 1/5)", "equivalent_wavevectors": 8, "frequency_cm-1": 12, "speed_km_per_s": 1.8, "lifetime_ps": 50, "percent_of_heat": 3.3}, {"branch": 3, "at": "q = (1/11, 0, 1/5)", "equivalent_wavevectors": 8, "frequency_cm-1": 25, "speed_km_per_s": 3.3, "lifetime_ps": 14, "percent_of_heat": 3.3}, {"branch": 3, "at": "q = (1/11, 0, 0)", "equivalent_wavevectors": 4, "frequency_cm-1": 20, "speed_km_per_s": 3.6, "lifetime_ps": 16, "percent_of_heat": 2.7}, {"branch": 3, "at": "q = (0, 0, 1/5)", "equivalent_wavevectors": 2, "frequency_cm-1": 19, "speed_km_per_s": 4.4, "lifetime_ps": 23, "percent_of_heat": 2.3}, {"branch": 2, "at": "q = (1/11, 0, 1/5)", "equivalent_wavevectors": 8, "frequency_cm-1": 15, "speed_km_per_s": 2.2, "lifetime_ps": 19, "percent_of_heat": 2.0}, {"branch": 2, "at": "q = (0, 0, 1/5)", "equivalent_wavevectors": 2, "frequency_cm-1": 7, "speed_km_per_s": 1.6, "lifetime_ps": 140, "percent_of_heat": 1.9}], "heat_capacity_weighted_anharmonic_linewidth_percent_of_frequency": 5.0, "that_linewidth_without_four_phonon_scattering_percent": 3.3, "cubic_forces_at_classical_thermal_displacements_percent_of_harmonic": 21, "four_phonon_percent_of_heat_carrying_phonons_scattering": 22, "tunnelling_percent_of_conductivity": 19}, "ground_state": {"method": "r²SCAN+rVV10", "program": "dft", "energy_above_hull_meV_per_atom": 39, "magnetic_order": "none"}, "notes_on_the_results": {"notes": ["The conductivity would be 27% higher without four-phonon scattering, and 2% higher in the relaxation-time approximation.", "Our own correction for the longest sound waves, which phono3py's mesh samples poorly, gives 10% of the conductivity.", "Tunnelling isn't calculated again for the mean values without four-phonon scattering, with one isotope of each element and in grains, but is held at 0.16 W/(m K).", "By the fitted force constants, the lowest optical mode at Γ is 34 cm⁻¹, moving the atoms mostly perpendicular to c, with 77% of its kinetic energy on Ba (58% on Ba1 and 19% on Ba2) and 23% on S (21% on S2); and the lowest mode of the waves that double the cell, at the zone-boundary point q = (0, 0, 1), is 22 cm⁻¹, moving the atoms mostly perpendicular to c, with 83% of its kinetic energy on Ba (60% on Ba1 and 22% on Ba2) and 17% on S (15% on S2). Under 40 cm⁻¹ the fit can be off by tens of cm⁻¹, and can hide a weak instability.", "At 300 K its phonons are strongly damped. Heat then also shifts their frequencies, which is left out, and can change the value by a third or more.", "A separate calculation of its harmonic spectrum, by frozen waves, found no imaginary mode at its own wavevectors."]}, "run_times": {"this_property": ["Drawing of randomly displaced supercells: 2 s on 4 vCPUs (AMD EPYC).", "r²SCAN+rVV10 single point, 120 runs: from 7 s (30 atoms, 2×2×2 k-mesh) to 19 s (50 atoms, 12 k-points) on 16 vCPUs, summing to 22 min.", "r²SCAN+rVV10 single point, 12 runs (30 atoms, 6 k-points): 14 to 20 s each on 4 vCPUs (AMD EPYC), summing to 3.4 min.", "r²SCAN DFPT permittivity and Born charges with their ground state (10 atoms, 75 k-points, further k-points of its own for the field's response): 19 s on 16 vCPUs (AMD EPYC).", "phono3py and FourPhonon, phonon Boltzmann transport with three-phonon scattering and randomly sampled four-phonon processes, after a fit of force constants to given forces (10 atoms, 1,210 three-phonon q-points): 2.6 min on 16 vCPUs (AMD EPYC).", "Together these used 6.9 vCPU-hours."]}}